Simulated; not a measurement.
{"formula": "PdAuBi2", "space_group": "P-3m1", "property": "electric field gradients and quadrupole couplings", "method": {"name": "r²SCAN", "program": "our DFT code", "known_error": "These runs use's own PAW data, which differ from the ground state's."}, "notes": ["Spin–orbit coupling is left out, which can move the gradients at and beside Au and Bi. In our tests it moved some heavy elements' by next to nothing, and Bi's in Bi₂Se₃ by over half."], "caution": "Some of these results are doubtful; see the notes after them.", "values": {"sites": {"Pd": {"Vzz_1e21_V_per_m2": -4.4, "asymmetry": 0.0, "isotope": "105Pd", "quadrupole_coupling_size_MHz": 70.2, "highest_NQR_line_MHz": 21.1}, "Au": {"Vzz_1e21_V_per_m2": -17.7, "asymmetry": 0.0, "isotope": "197Au", "quadrupole_coupling_size_MHz": 234, "highest_NQR_line_MHz": 117}, "Bi": {"Vzz_1e21_V_per_m2": 0.74, "asymmetry": 0.0, "Vzz_axis": "along c", "isotope": "209Bi", "quadrupole_coupling_size_MHz": 7.53, "highest_NQR_line_MHz": 1.25}}}, "structure": {"cell": {"a": 4.452, "c": 5.634}, "sites": [["Pd", "1a", 0, 0, 0], ["Au", "1b", 0, 0, 0.5], ["Bi", "2d", "1/3", "2/3", 0.225]], "relaxed_in": "r²SCAN", "starting_structure": "a calculated one from the Open Quantum Materials Database"}, "ground_state": {"method": "r²SCAN", "program": "our DFT code", "energy_above_hull_meV_per_atom": 0, "magnetic_order": "none"}, "notes_on_the_results": {"notes": ["The gradients are for atoms at rest. Vzz is the tensor's principal value of largest size. A coupling is the size of eQVzz/h, for the isotope's tabulated quadrupole moment Q (Stone, IAEA, INDC(NDS)-0833, 2021, and for Bi arXiv:2503.19488).", "At Bi, a coarser mesh of k-points changes the gradient by 12%.", "By Löwdin's projections in our DFT code, Bi's p orbital along the axis of Vzz holds 1.06 electrons, and the two across it 1.07 each on average. These counts move charge from anions to cations, so they compare only between sites with like neighbours, and to about 0.03 electron. In our tests an imbalance of under 0.2 electron followed the gradient poorly.", "The gradient at Pd is what is left of large parts that cancel. In our repeats of gradients over 0.3 × 10²¹ V/m² that passed our other checks, our DFT code's and VASP's sizes differed by over a quarter at 3 of 36 sites of Pd.", "The gradient at Au is less sure than the known error says. Those of linear gold(I) were 11 to 38% too small, and those of square-planar gold(III) up to 1.9 mm/s off, most of all where the measured one is near zero.", "At Pd and Au, a coarser mesh of k-points may change the gradient by up to a quarter, or by 0.04 × 10²¹ V/m² where it is small."]}, "run_times": {"this_property": ["Our DFT code, r²SCAN single point with electric field gradients (4 atoms, 12,348 k-points): 2.6 min on 4 vCPUs (Intel Xeon).", "Our DFT code, r²SCAN single point with electric field gradients on a coarser k-mesh as a check (4 atoms, 3,888 k-points): 61 s on 4 vCPUs (Intel Xeon).", "Our DFT code, r²SCAN single point (4 atoms, 2,304 k-points): 21 s on 4 vCPUs (AMD EPYC).", "Together these used 16 vCPU-minutes."]}}